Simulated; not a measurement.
{"formula": "La2MnPt3Ge4", "space_group": "P-4m2", "property": "relaxed structure and formation energy", "method": {"name": "r²SCAN", "program": "dft", "known_error": "On magnetic metals in our tests, it missed measured formation enthalpies by 0.08 eV per atom and volumes by 2% on average. Its competing phases and elements may have used any of our builds. Put on one zero, their energies agreed within 0.13 meV per atom in nine of ten, but about one magnetic run in fifty ended in another state."}, "notes": ["A learned potential took the relaxation's first steps, and DFT finished it. No distortion of lower symmetry was looked for, except any that an order of spins or orbitals brings, so the crystal may be unstable against one.", "The values with spin–orbit coupling rest on a further run, with no atom moved and the spins started along c. All the others leave it out.", "The hull is built from a list of measured and predicted phases of these elements, in the same method. Most of those were relaxed by a learned potential and then loosely by DFT, which in a few left the potential's cell as it was.", "In our tests the cohesive energies of 22 transition metals missed by 0.4 eV per atom on average, and a compound carries its elements' errors in proportion.", "The states at the Fermi level are averaged over about 0.1 eV.", "A label such as Pt1 counts that element's sites, in the structure's order.", "The formation energy is relative to double hcp La, antiferromagnetic δ-Mn (lower in r²SCAN than its usual form), fcc Pt and diamond Ge.", "Our list of phases has no other structure of this formula, so none was compared.", "A non-collinear magnetic order, of which none was calculated, may be lower.", "r²SCAN can give a metal moments that are too large, or that the real one lacks, and can choose the wrong order."], "structure": {"cell": {"a": 4.342, "c": 10.373}, "sites": [["La", "2g", 0, 0.5, 0.2552], ["Mn", "1a", 0, 0, 0], ["Pt", "1b", 0.5, 0.5, 0], ["Pt", "2g", 0, 0.5, 0.6213], ["Ge", "1c", 0.5, 0.5, 0.5], ["Ge", "1d", 0, 0, 0.5], ["Ge", "2g", 0, 0.5, 0.8646]], "relaxed_in": "r²SCAN", "before_relaxation": {"source": "a calculated one from the Alexandria database", "space_group": "P-4m2", "cell": {"a": 4.34, "c": 10.457}, "sites": [["La", "2g", 0, 0.5, 0.2524], ["Mn", "1a", 0, 0, 0], ["Pt", "1b", 0.5, 0.5, 0], ["Pt", "2g", 0, 0.5, 0.6263], ["Ge", "1c", 0.5, 0.5, 0.5], ["Ge", "1d", 0, 0, 0.5], ["Ge", "2g", 0, 0.5, 0.8681]]}}, "values": {"formation_energy_eV_per_atom": -0.965, "energy_above_hull_meV_per_atom": 0, "cohesive_energy_eV_per_atom": 5.33, "band_gap_eV": 0.0, "states_at_fermi_level_per_eV_per_atom": 0.41, "unenhanced_sommerfeld_coefficient_mJ_per_K2_per_mol_of_atoms": 0.96, "density_g_per_cm3": 10.26, "volume_Å3_per_atom": 19.56, "magnetic_order": "antiferromagnetic", "kind_of_order_is_decided_in_this_method": true, "net_moment_μB_per_formula_unit": 0.0, "formation_energy_with_spin_orbit_eV_per_atom": -0.955, "band_gap_with_spin_orbit_eV": 0.0, "states_at_fermi_level_with_spin_orbit_per_eV_per_atom": 0.43, "dimensions_of_bonding": 3, "is_polar": false, "nearest_neighbours_Å": {"Pt–Ge": 2.51, "Mn–Ge": 2.59, "La–Ge": 3.31}, "neighbours": {"La": "8 Ge (4 at 3.31 and 4 at 3.34 Å), 6 Pt (4 at 3.33 and 2 at 3.42 Å) and 2 Mn at 3.42 Å", "Mn": "4 Ge at 2.59 Å, 4 Pt at 3.07 Å and 4 La at 3.42 Å", "Pt1": "4 Ge at 2.59 Å, 4 Mn at 3.07 Å and 4 La at 3.42 Å", "Pt2": "5 Ge (4 at 2.51 and 1 at 2.52 Å) and 4 La at 3.33 Å", "Ge1 and Ge2": "4 Pt at 2.51 Å, 4 Ge at 3.07 Å and 4 La at 3.34 Å", "Ge3": "3 Pt (1 at 2.52 and 2 at 2.59 Å), 2 Mn at 2.59 Å and 4 La at 3.31 Å"}, "shortest_distances_of_other_pairs_Å": {"Pt–Pt": 3.97}, "lowest_mixture_of_other_formulas": [{"formula": "LaPtGe2", "space_group": "Cmcm", "share_of_atoms": 0.8, "formation_energy_eV_per_atom": -1.011, "structure_is_by_analogy": true}, {"formula": "MnPt", "space_group": "P4/mmm", "share_of_atoms": 0.2, "formation_energy_eV_per_atom": -0.76, "structure_is_from": "the Materials Project"}], "energy_above_that_mixture_meV_per_atom": -4}, "run_times": {"relaxation_and_ground_state": ["The learned potential PET-OMat, first guess at the structure, which DFT may not use (10 atoms): 8 s on 4 vCPUs (AMD EPYC).", "r²SCAN single point, 3 runs (10 atoms, spin-polarised): from 22 s (64 k-points) to 54 s (432 k-points) on 4 vCPUs (AMD EPYC), summing to 1.7 min.", "r²SCAN single point, 8 runs (spin-polarised): from 19 s (20 atoms, 128 k-points, light settings) to 56 s (20 atoms, 256 k-points) on 16 vCPUs (AMD EPYC), summing to 4.2 min.", "r²SCAN relaxation, 2 runs (spin-polarised, 5 steps): 24 s (10 atoms, 196 k-points) and 54 s (20 atoms, 112 k-points) on 16 vCPUs (AMD EPYC).", "r²SCAN single point with band energies (20 atoms, 256 k-points, bands at 70 k-points, spin-polarised): 76 s on 16 vCPUs (AMD EPYC).", "r²SCAN single point with density of states (20 atoms, 50 k-points, 400-point k-mesh for the density of states, spin-polarised): 32 s on 16 vCPUs (AMD EPYC).", "r²SCAN+SOC single point with density of states (20 atoms, 50 k-points, 400-point k-mesh for the density of states): 79 s on 16 vCPUs (AMD EPYC).", "Together these used 2.4 vCPU-hours."]}}